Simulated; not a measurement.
{"formula": "Zr2TaRu3", "space_group": "Cmmm", "property": "Bader charges", "method": {"name": "r²SCAN, with Bader's analysis of the density", "program": "our DFT code", "known_error": "In our tests on over 100 crystals, our DFT code's and VASP's mean charges of an element differed by 0.01 e in the median, and by about 0.3 e at most, in perchlorates, where our DFT code's match a calculation with all the electrons."}, "notes": ["Sites are numbered by element in the order of the structure's list, and are given only where an element's atoms differ by 0.05 e or more.", "A Bader charge is not an oxidation state: in a salt it's usually smaller, and in an alloy it also counts how the atoms share the space.", "Our own script averages the atoms' charges, and gives any maximum of the density on a bond between two like atoms of a non-metal or metalloid to those atoms.", "Electrons between the atoms, as in an electride, count as an atom's unless the density has a maximum there.", "The values leave out spin–orbit coupling."], "structure": {"cell": {"a": 4.566, "b": 13.666, "c": 3.212}, "sites": [["Zr", "4i", 0, 0.3348, 0], ["Ta", "2a", 0, 0, 0], ["Ru", "2c", 0.5, 0, 0.5], ["Ru", "4j", 0, 0.161, 0.5]], "relaxed_in": "r²SCAN", "starting_structure": "a calculated one from the Alexandria database"}, "values": {"mean_charges_e": {"Zr": 1.55, "Ta": 1.15, "Ru": -1.41}, "charges_of_unlike_sites_e": {"Ru1": -1.31, "Ru2": -1.46}, "mean_basin_volumes_Å3": {"Zr": 12.8, "Ta": 14.2, "Ru": 20.1}}, "ground_state": {"method": "r²SCAN", "program": "our DFT code", "energy_above_hull_meV_per_atom": 30, "magnetic_order": "none"}, "run_times": {"this_property": ["Our DFT code, r²SCAN single point with Bader charges (6 atoms, 864 k-points): 24 s on 4 vCPUs (AMD EPYC)."]}}